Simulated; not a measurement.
{"film": "Pt", "face": "Pt(111)", "precursor": "Pt(MeCp)(CH3)3", "co_reactants": ["N2O"], "abbreviations": {"MeCpH": "1-methylcyclopentadiene, C6H8", "MeCp": "methylcyclopentadienyl, C6H7"}, "about": "A calculated cycle of thermal atomic layer deposition (ALD), in growth on one face of the film itself, so it says nothing of nucleation on another material. Its values are calculated, and use a measurement only where they say so. The precursor and the process may never have been tried, and volatility wasn't calculated. * marks an adsorbed species, (g) a gas and (s) a solid. Formulas show which atoms are joined, and no multiple bonds.", "caveat": "In rev-vdW-DF2's tests of this slab with Cl, CO and an adatom, a finer k-mesh than the energies' moved an energy of adsorption by up to 0.02 eV (1.5%), a wider cell (where the site was the same) by 0.03 eV (1.7%), and more held layers by 0.04 eV (2.7%), where the percentages are of those energies' mean size.", "series": ["Thermal ALD on Pt(111) with N2O, in which the metal's precursor changes", "Thermal ALD on Pt(111) from Pt(MeCp)(CH3)3, in which the co-reactant changes", "Thermal ALD from Pt(MeCp)(CH3)3 and N2O, in which the film or its face changes"], "conditions": "Pt(MeCp)(CH3)3 at 10 Pa for 2 s, then N2O at 100 Pa for 10 s, each followed by 5 s in vacuum.", "method": {"slab": "The slab was cut from the crystal at rev-vdW-DF2's lattice (a = 3.954 Å), and is 6.8 Å thick, with its lowest 50% of atoms held.", "dft": "Plane-wave PAW DFT in our DFT code. Each adsorbed fragment and each step was calculated alone on a slab about 11 to 14 Å wide. Learned potentials proposed poses and paths, and rev-vdW-DF2 gave the structures and the adsorbates' harmonic vibrations. r²SCAN+rVV10, optB88-vdW and RPBE are single points on those. optB88-vdW is close kin to rev-vdW-DF2, so their agreement shows little. RPBE has no dispersion, and can leave a molecule unbound on those structures, which acts as a false barrier to its landing, so its kinetics means little for bulky precursors.", "network": "The steps were listed by rule: the loss of each ligand, the scissions of small fragments, chosen transfers of H and of ligands, and the ways to volatile products. A step outside that list may be faster. A metal complex or silane that any of our cycles doses is taken only in the pose in which it lands, even where a step makes it on the face. Some have a form that is lower by 0.2 to about 2 eV, so such a step can be far too slow. A larger ligand breaks down only by the one or two routes that a rough search with the learned potential PET-MAD found easiest, and takes H in one order. That choice matters: for one Ru precursor, adding other cycles' carbon fragments cut the growth 7 to 600 times, and the precursor's own deposition thousands of times.", "rates": "Harmonic transition-state theory, on the adsorbates' own modes less a saddle's lowest, with those under 50 cm⁻¹ raised to that, and ideal gases with their full entropy. There's no tunnelling, and equivalent paths count once. Diffusion and a molecule's landing in its adsorbed state are assumed to have no barrier. An atom joins or leaves a solid, with no barrier, as a bare adatom. On a flat face a lone one usually lies well above the solid, so the last ligand may leave more easily at a real step or island. A metal atom can also do so with one of the face's O, as at a kink, and in a further run with one halogen. Either can give etching, which may or may not be real. Where DFT's layers of a compound film's own elements, or of Al or Zn, gather into islands, atoms also pass straight between those and the solids, which can speed etching as well as growth, though a step's values are a lone adatom's. Other atoms first have to leave theirs.", "simulation": "Our own mean-field rate equations, with 15 sites a nm² and nothing fitted to measurements, ran from the clean face for up to 100 cycles. Residues can go on building up for thousands, so even a growth that isn't marked as still changing may later fall, or stop. By-products never return, one with a metal, Si or B but no C or H leaves no faster than its vapour pressure in that functional allows (where it isn't also a reactant, and the calculated solids and 100 Pa of O2 can make it up; RPBE's is often many powers of ten above the others', and can give false etching), and the face keeps its structure. In a cycle, residues stay on top and block the face, and a solid that their chemical potentials favour is only noted. The precursor was also run by itself, on the steps that all its cycles on this face share, and once more with its metal's carbides, nitrides, oxides and phosphides free to grow and one atomic layer of the film within reach. Any carbon of its own can also become graphite, with no barrier, in a third such run, and in no other. In those three its own O, and its N except on a nitride, are crowded as its other fragments are. No other solid has a surface of its own, so the model can miss the growth of an oxide that ends a real window. The cycles ended sooner only where they repeated exactly, or were very slow to integrate. Any others are marked as still changing if their deposit varied by over 5% plus 0.005 atoms a nm² in the last 30, unless they swing. A swing's mean can depend on the time steps. Bare foreign adatoms that are under 1e-20 a site name no solid, unless the face also holds islands of them, or bare carbon chains.", "crowding": "A fragment's binding weakens as in DFT's layers of it, or of one with the same two or more atoms other than H, and steeply beyond the densest, which a small cell can make too sharp for a large ligand. Any other, and NH3, is raised by the layer's spreading pressure times its van der Waals footprint, and if it's volatile by at most its binding. Any attraction in DFT's layers is left out, unless single atoms gather into islands. A gas with a calculated vapour pressure counts as volatile above 1e-4 Pa, a sharp switch that can itself start or stop the growth. Only this cycle's own layers lend their curves, so another cycle on this face may crowd the same fragment differently. A molecule that may lie on top of the layer takes almost no room, so one that evaporates slowly can pile up past a layer. A metal complex's saddle is raised as its reactants are, and any other by the mean of its two sides. There are no hydrogen bonds between unlike species, so NH3 and H2O are hindered too much. In 5678 of our rev-vdW-DF2 calculations of a fragment or a saddle in a layer of another, made after this rule was chosen, the mean rise was 0.52 eV, and 0.80 eV by this rule, whose mean error was 0.50 eV (77% of the rises' mean size). 40% of those layers were of O, CO, Cl or F, and 75% on pure metals. A full layer can jam, since a step's products need their whole size in it, which can give a false lack of growth. Growth can be very sensitive to those sizes: making one residue 7% smaller cut one cycle's a hundredfold, and giving fragments that differ only in H their own sizes, in place of one, moved some onsets by over 200 K, in several functionals alike. The model also assumes that H crowds only H, that bare metal atoms crowd only each other, that a co-reactant's own O, N, halogen, Si, B, Al or Zn species crowd only each other (but for O beside a halide or oxide precursor), and that all the rest crowd each other. In DFT's layers those groups do crowd each other. The assumption stands in for a real layer's defects and for reactions on top of it, so the groups' amounts can add up to more than a real face holds. One further run has a single group. Where a layer was calculated in two cells, and its lone fragment binds more strongly in the wider one than in the narrower, that gain is left out, as is any smaller repulsion."}, "checks_against_measurements": ["This model missed our pass mark against published processes (70% of each outcome right, and temperatures within 50 K, better than guessing their median and 75% in order). So did an earlier version, whose cases guided its changes. It ran at its own doses, on flat faces, and is fitted to no case, but wasn't built blind to any. Growth counted, self-limited or not, at any temperature that the paper tried, unless one foreign solid stayed favoured. The figures are rev-vdW-DF2's. Its new cases are too few for a pass. Of 6 processes that grew the metal, it grew it in 3, but all of those are just old cases with one more dose. In 6 that grew an oxide or a nitride, it grew no metal, but nothing else either. For 7 precursors, its temperatures of decomposition were a mean 219 K from the published ones (42% of the absolute temperature; +162 K with its sign), or 120 K (23%; +40 K) if their carbon can become graphite, against 85 K for guessing their median. Many of the published ones are only upper bounds, and one is disputed. On the old cases, which are no test of the changes, it grew the metal in 19 of the 24 that did (RPBE in 4, and rev-vdW-DF2 in 2 if every adsorbate crowds every other), and wrongly in 3 of the 11 that didn't. It was off by 78 K (16%; +58 K) in 18 lowest reported temperatures of growth, against 47 K for guessing, and by 267 K (50%; +255 K) in 8 of decomposition, or 126 K (24%; +37 K) with graphite, against 86 K. Temperatures outside 50 to 650 °C count as those ends, and without graphite 9 of the 15 precursors didn't decompose below 650 °C. Most of the processes that grew the metal burn the ligands of Ru, Rh or Ir, and none confirms the model's growth from a chloride, or of a silicide or an aluminide.", "The model also missed our pass mark on published processes for Co, Cu, Ni, Pt, W and four nitrides, with no silicide or aluminide among them. They were listed beforehand, but the model was then changed after runs on closely related cycles, and a few weren't calculated. In rev-vdW-DF2 it grew the metal in 13 of 15 that did (7 if every adsorbate crowds every other, and 4 in RPBE), though two of those were only a Cu precursor's own decomposition. The count stayed at 13 until more of nitrogen's steps were added, which made it 14, but that came after these results had been seen, so the gain is no test. It grew the metal in just 2 of 12 more that had been set aside as poorer tests. It grew a conducting nitride in 2 of 10 that did, and only from 450 °C. Of 28 that gave an oxide, another nitride or nothing, it wrongly grew the conductor in 11 (4 with that crowding), and nothing in 14. With O₂ or O₃ as the only co-reactant, all 12 processes of Co, Cu, Ni and W really gave oxides, but it gave the metal in 7. It was off by a mean 122 K (23% of the absolute temperature; +89 K with its sign) in 11 lowest reported temperatures of growth, most of all on the nitrides, against 79 K for guessing their median. In 11 temperatures of decomposition, many only bounds and none on Cu or Ni, it was off by 264 K (51%; +264 K), or 135 K (26%; +84 K) with graphite, against 66 K. Those figures count as 650 °C the 2 that didn't grow below that, and the 7 that didn't decompose (1 with graphite).", "Against the tabulated enthalpies of 26 whole reactions of 12 precursors (halides, carbonyls and RuO₄), for each molecule of precursor, the mean absolute error was 1.57 eV (47% of the mean size) in rev-vdW-DF2, 1.59 (47%) in r²SCAN+rVV10, 1.94 (57%) in optB88-vdW and 1.76 (52%) in RPBE. Every one was too far uphill in every method, so the methods' spread doesn't show this error. VASP repeated three of them in all but RPBE, and was a further 0.05 to 0.36 eV uphill (2% to 13% of the error). In rev-vdW-DF2, 93 differences between them of over 0.3 eV (5.1 on average) were 15% off, and 95% had the right sign. So rev-vdW-DF2 missed our pass mark (0.5 eV and 15%). For 3 that burn two precursors' ligands, the mean absolute error was 5.53 eV (8.9% of the mean size) in rev-vdW-DF2, 4.46 (7.1%) in r²SCAN+rVV10, 5.67 (9.1%) in optB88-vdW and 4.88 (7.8%) in RPBE. So rev-vdW-DF2 missed our pass mark (the same).", "Against 15 barriers of small molecules on Ru, Rh, Ir and NiAl, derived from measurements (three are those of functionals that match molecular beams, one of them RPBE), the mean absolute error was 0.41 eV (46% of the mean size) in rev-vdW-DF2, 0.50 (55%) in r²SCAN+rVV10, 0.35 (39%) in optB88-vdW and 0.16 (18%) in RPBE. On average rev-vdW-DF2 put the 7 from the gas 0.56 eV (77%) too low, the 5 splittings on the surface 0.29 eV (31%) too low and the 3 recombinations 0.28 eV (22%) too high. In rev-vdW-DF2, 29 differences between them of over 0.2 eV (0.87 on average) were 58% off, and 86% had the right sign. So rev-vdW-DF2 missed our pass mark (0.2 eV and 25%, with differences under 50% off and 85% right in sign). RPBE met it. Trends between faces are barely tested. No measured case had a halogen, a precursor or a large ligand, or was on Mo or a silicide.", "Against 9 binding energies of H, O and small molecules on Ru, Rh and Ir, derived from measurements, the mean absolute error was 0.33 eV (29% of the mean size) in rev-vdW-DF2, 0.49 (43%) in r²SCAN+rVV10, 0.33 (29%) in optB88-vdW and 0.29 (25%) in RPBE. In rev-vdW-DF2, all of them were too strong. RPBE's error is mostly that of NH₃ and two alkanes, which it binds too weakly or not at all. In rev-vdW-DF2, 7 differences between them of over 0.2 eV (0.61 on average) were 25% off, and 100% had the right sign. So rev-vdW-DF2 missed our pass mark (0.2 eV and 25%, with differences under 50% off and 85% right in sign). Trends between faces are barely tested. No measured case had a halogen, a precursor or a large ligand, or was on Mo or a compound."], "this_network": {"fragments": 105, "steps": {"with a saddle": 178, "with no saddle on their lowest proposed path": 4, "with an estimated top": 5, "left out for want of a value": 1}, "layers": 17, "left_out": ["CH3OH* → CH3* + OH*"]}, "how_steps_are_given": "Each functional's list is the reaction energy and the barrier (electronic, in eV), and log10 of the rate constant per second at 200, 300 and 400 °C. All are for the bare face, and count from reactants that lie apart, so crowding changes them. A rate is the constant times each reactant's coverage, and a landing's is for one site at its dose's pressure. The bonds and the prefactor are rev-vdW-DF2's, and the prefactor goes with the electronic barrier at 300 °C. The lists of fastest steps rank only scissions, chosen transfers and desorption, and not additions or most other reverse steps, which may be faster.", "cycle": {"simulation": "rev-vdW-DF2's at 400 °C", "outcome": "self-limited growth", "its last cycle's balance for each Pt atom, to two figures, without traces but with side reactions, which an endless supply of gas can make huge": "Pt(MeCp)(CH3)3(g) + 16 N2O(g) → Pt(s) + 5.5 CO2(g) + 2.3 HCN(g) + 0.94 CO(g) + 5.1 H2(g) + 14 N2(g) + 2.3 NO(g) + 0.17 O2(g) + 0.12 CH4(g) + 1.4 H2O(g)", "route": "One closed route along that cycle's net flows, for one unit of Pt. Others run beside it, so its net reaction needn't be the balance.", "net": {"reaction": "Pt(MeCp)(CH3)3(g) + 18 N2O(g) → Pt(s) + 9 CO2(g) + 8 H2(g) + 18 N2(g)", "electronic energy, and free energy at 200, 300 and 400 °C with each gas at 1 bar, in eV": {"rev-vdW-DF2": [-40.57, -52.95, -55.07, -57.25], "r²SCAN+rVV10": [-42.02, -54.4, -56.52, -58.7], "optB88-vdW": [-42.35, -54.73, -56.85, -59.03], "RPBE": [-42.17, -54.54, -56.67, -58.84]}, "agreement": "The functionals agree on the sign at 300 °C, where they differ by up to 1.78 eV, or 3% of its mean size.", "by_other_methods": {"about": "Enthalpy at 298 K, partly from measurement. The gases and the solid's free atoms are in each method, in Gaussians, with rev-vdW-DF2's vibrations. The atoms condense by their elements' measured enthalpies of sublimation (CRC Handbook, 2000), and a compound forms from its elements in rev-vdW-DF2. It has no spin–orbit coupling, whose lowering of a heavy atom would put deposition further downhill. No rate or simulation uses it. Against the tabulated enthalpies of 12 reductions of gaseous halides and oxides by H₂, the mean absolute error was 0.46 eV (20% of the mean size) in ωB97M-V, 0.55 (23%) in ωB97M(2) and 0.35 (15%) in CCSD(T). So ωB97M-V missed our pass mark (0.5 eV and 15%). On the 26 reactions by which the slabs' methods were checked, the mean absolute error was 0.72 eV (21% of the mean size) in ωB97M-V, 0.85 (25%) in ωB97M(2) and 0.32 (9.4%) in CCSD(T). On the 3 that burn ligands, the mean absolute error was 1.68 eV (2.7% of the mean size) in ωB97M-V, 1.68 (2.7%) in ωB97M(2) and 0.32 (2.1%) in CCSD(T) (on the 1 that gave a value). No scored case had Rh or Ir.", "enthalpy_at_25_°C_eV": {"CCSD(T)": -54.56, "ωB97M-V": -54.67, "ωB97M(2)": -53.71}}}, "doses": [{"dose": "Pt(MeCp)(CH3)3", "sum": "Pt(MeCp)(CH3)3(g) → Pt(s) + CCHCHCHC* + CCHCHC* + 11/2 H2(g)", "steps": [{"step": "Pt(MeCp)(CH3)3(g) → Pt(MeCp)(CH3)3*", "rev-vdW-DF2": [-1.46, 0.0, 3.7, 3.6, 3.6], "r²SCAN+rVV10": [-1.87, 0.0, 3.7, 3.6, 3.6], "optB88-vdW": [-1.49, 0.0, 3.7, 3.6, 3.6], "RPBE": [0.25, 0.25, -5.0, -4.4, -4.0]}, {"step": "Pt(MeCp)(CH3)3* → Pt(CH3)3* + (MeCp)*", "rev-vdW-DF2": [-2.26, 0.48, 8.1, 8.9, 9.5], "r²SCAN+rVV10": [-2.55, 0.44, 8.6, 9.3, 9.8], "optB88-vdW": [-2.19, 0.44, 8.6, 9.3, 9.8], "RPBE": [-1.66, 6.4, 7.5, 8.3], "bonds_at_the_saddle": "Pt–C 3.25 Å", "log10_prefactor": 13.1}, {"step": "(MeCp)* → cyclo[C(CH2)CHCHCHCH]* + H*", "rev-vdW-DF2": [-0.33, 0.77, 6.5, 7.7, 8.6], "r²SCAN+rVV10": [-0.47, 0.73, 6.9, 8.0, 8.8], "optB88-vdW": [-0.24, 0.86, 5.5, 6.9, 7.9], "RPBE": [-0.11, 0.94, 4.6, 6.1, 7.2], "bonds_at_the_saddle": "C–H 1.46 Å", "log10_prefactor": 14.4}, {"step": "cyclo[C(CH2)CHCHCHCH]* → cyclo[C(CH2)CCHCHCH]* + H*", "rev-vdW-DF2": [0.83, 1.46, -1.2, 1.3, 3.0], "r²SCAN+rVV10": [0.72, 1.42, -0.8, 1.6, 3.3], "optB88-vdW": [0.95, 1.58, -2.5, 0.2, 2.1], "RPBE": [0.94, 1.59, -2.6, 0.1, 2.0], "bonds_at_the_saddle": "C–H 1.69 Å", "log10_prefactor": 14.1}, {"step": "cyclo[C(CH2)CCHCHCH]* → cyclo[C(CH)CCHCHCH]* + H*", "rev-vdW-DF2": [0.31, 0.97, 4.6, 6.2, 7.4], "r²SCAN+rVV10": [0.28, 1.0, 4.3, 5.9, 7.1], "optB88-vdW": [0.33, 0.98, 4.4, 6.1, 7.2], "RPBE": [0.2, 0.88, 5.6, 7.0, 8.0], "bonds_at_the_saddle": "C–H 1.54 Å", "log10_prefactor": 14.7}, {"step": "cyclo[C(CH)CCHCHCH]* → CHCCHCHCHC*", "rev-vdW-DF2": [-0.51, 0.99, 3.4, 5.2, 6.5], "r²SCAN+rVV10": [-0.51, 1.03, 3.0, 4.9, 6.2], "optB88-vdW": [-0.55, 1.01, 3.2, 5.0, 6.3], "RPBE": [-0.69, 0.97, 3.6, 5.4, 6.6], "bonds_at_the_saddle": "C–C 2.02 Å", "log10_prefactor": 13.9}, {"step": "CHCCHCHCHC* → CCHCHCHC* + CH*", "rev-vdW-DF2": [-0.51, 1.11, 1.9, 3.9, 5.3], "r²SCAN+rVV10": [-0.69, 1.06, 2.4, 4.3, 5.6], "optB88-vdW": [-0.43, 1.19, 1.0, 3.2, 4.7], "RPBE": [-0.38, 1.2, 0.9, 3.1, 4.6], "bonds_at_the_saddle": "C–C 1.91 Å", "log10_prefactor": 13.6}, {"step": "Pt(CH3)3* → Pt(CH3)2* + CH3*", "rev-vdW-DF2": [-0.18, 0.66, 6.1, 7.2, 8.0], "r²SCAN+rVV10": [-0.26, 0.62, 6.6, 7.6, 8.3], "optB88-vdW": [-0.16, 0.71, 5.6, 6.8, 7.7], "RPBE": [-0.17, 0.88, 3.8, 5.3, 6.4], "bonds_at_the_saddle": "Pt–C 2.17 Å", "log10_prefactor": 13.0}, {"step": "Pt(CH3)2* → Pt(CH3)* + CH3*", "note": "Its lowest proposed path had no saddle. Any further barrier is the height of a pose on that path over the lowest one.", "rev-vdW-DF2": [-0.04, 0.41, 8.5, 9.1, 9.6], "r²SCAN+rVV10": [-0.14, 0.34, 9.2, 9.8, 10.2], "optB88-vdW": [-0.01, 0.45, 8.0, 8.8, 9.3], "RPBE": [0.06, 0.61, 6.4, 7.4, 8.2], "log10_prefactor": 12.8}, {"step": "Pt(CH3)* → Pt* + CH3*", "note": "Its lowest proposed path had no saddle. Any further barrier is the height of a pose on that path over the lowest one.", "rev-vdW-DF2": [0.22, 5.6, 6.7, 7.5], "r²SCAN+rVV10": [0.2, 5.6, 6.8, 7.6], "optB88-vdW": [0.18, 5.6, 6.8, 7.5], "RPBE": [0.38, 0.86, 3.3, 4.8, 5.9], "log10_prefactor": 12.4}, {"step": "CH3* → CH2* + H*", "times": "3", "rev-vdW-DF2": [0.09, 0.7, 5.6, 6.7, 7.5], "r²SCAN+rVV10": [-0.02, 0.63, 6.4, 7.3, 8.0], "optB88-vdW": [0.22, 0.83, 4.2, 5.6, 6.5], "RPBE": [0.28, 0.88, 3.7, 5.2, 6.2], "bonds_at_the_saddle": "C–H 1.54 Å", "log10_prefactor": 12.9}, {"step": "CH2* → CH* + H*", "times": "3", "rev-vdW-DF2": [-0.62, 0.18, 12.1, 12.3, 12.4], "r²SCAN+rVV10": [-0.77, 0.08, 13.0, 13.1, 13.1], "optB88-vdW": [-0.5, 0.28, 11.0, 11.3, 11.6], "RPBE": [-0.52, 0.27, 11.2, 11.5, 11.7], "bonds_at_the_saddle": "C–H 1.35 Å", "log10_prefactor": 13.9}, {"step": "CH* → C* + H*", "times": "2", "rev-vdW-DF2": [0.46, 1.2, 1.6, 3.6, 5.1], "r²SCAN+rVV10": [0.29, 1.1, 2.6, 4.5, 5.8], "optB88-vdW": [0.55, 1.3, 0.5, 2.8, 4.4], "RPBE": [0.61, 1.36, -0.1, 2.2, 3.9], "bonds_at_the_saddle": "C–H 1.54 Å", "log10_prefactor": 14.2}, {"step": "2 CH* → C2H2*", "note": "Its lowest proposed path had no saddle. Any further barrier is the height of a pose on that path over the lowest one.", "rev-vdW-DF2": [0.65, 1.58, -3.9, -0.9, 1.2], "r²SCAN+rVV10": [0.79, 1.68, -5.0, -1.8, 0.4], "optB88-vdW": [0.61, 1.58, -3.9, -0.9, 1.2], "RPBE": [0.66, 1.61, -4.2, -1.2, 0.9], "log10_prefactor": 13.0}, {"step": "C2H2* + C* → CHCHC*", "rev-vdW-DF2": [0.11, 1.41, -1.6, 1.0, 2.8], "r²SCAN+rVV10": [0.22, 1.59, -3.5, -0.6, 1.5], "optB88-vdW": [0.08, 1.36, -1.1, 1.4, 3.2], "RPBE": [0.05, 1.35, -0.9, 1.5, 3.3], "bonds_at_the_saddle": "C–C 2.11 Å", "log10_prefactor": 13.4}, {"step": "CHCHC* + C* → CCHCHC*", "rev-vdW-DF2": [-0.48, 1.35, -1.1, 1.4, 3.2], "r²SCAN+rVV10": [-0.31, 1.56, -3.3, -0.5, 1.5], "optB88-vdW": [-0.5, 1.33, -0.9, 1.5, 3.3], "RPBE": [-0.54, 1.31, -0.7, 1.7, 3.4], "bonds_at_the_saddle": "C–C 2.19 Å", "log10_prefactor": 13.3}, {"step": "2 H* → H2*, with no saddle by assumption", "times": "11/2", "note": "Many starts of H2* fell apart as they relaxed on the learned potential PET-MAD, so the simulation lets it split and rejoin with no saddle, beside any path that has one. DFT didn't test that.", "reaction_energy_eV": {"rev-vdW-DF2": 0.86, "r²SCAN+rVV10": 1.13, "optB88-vdW": 0.69, "RPBE": 0.65}}, {"step": "H2* → H2(g)", "times": "11/2", "rev-vdW-DF2": [0.06, 0.06, 11.6, 11.6, 11.5], "r²SCAN+rVV10": [0.08, 0.08, 11.4, 11.4, 11.3], "optB88-vdW": [0.07, 0.07, 11.5, 11.5, 11.4], "RPBE": [-0.04, 0.0, 12.7, 12.4, 12.3], "log10_prefactor": 12.1}, {"step": "Pt* → Pt(s)", "reaction_energy_eV": {"rev-vdW-DF2": -1.16, "r²SCAN+rVV10": -1.13, "optB88-vdW": -1.11, "RPBE": -1.03}}]}, {"dose": "N2O", "sum": "CCHCHCHC* + CCHCHC* + 18 N2O(g) → 9 CO2(g) + 5/2 H2(g) + 18 N2(g)", "steps": [{"step": "CCHCHCHC* → CHCHCHC* + C*", "rev-vdW-DF2": [0.67, 1.64, -4.7, -1.7, 0.4], "r²SCAN+rVV10": [0.42, 1.47, -2.9, -0.3, 1.6], "optB88-vdW": [0.72, 1.75, -5.9, -2.7, -0.4], "RPBE": [0.83, 1.87, -7.1, -3.7, -1.3], "bonds_at_the_saddle": "C–C 2.22 Å", "log10_prefactor": 12.7}, {"step": "CHCHCHC* → CCHCHC* + H*", "rev-vdW-DF2": [-0.17, 0.46, 9.1, 9.7, 10.2], "r²SCAN+rVV10": [-0.39, 0.29, 10.9, 11.2, 11.5], "optB88-vdW": [0.06, 0.71, 6.5, 7.6, 8.4], "RPBE": [0.11, 0.77, 5.8, 7.1, 7.9], "bonds_at_the_saddle": "C–H 1.51 Å", "log10_prefactor": 13.8}, {"step": "N2O(g) → N2O*", "times": "18", "rev-vdW-DF2": [-0.2, 0.0, 5.0, 4.8, 4.7], "r²SCAN+rVV10": [-0.32, 0.0, 5.1, 5.0, 5.0], "optB88-vdW": [-0.22, 0.0, 5.1, 4.9, 4.8], "RPBE": [0.28, 0.28, -0.2, 0.5, 1.1]}, {"step": "N2O* → N2* + O*", "times": "18", "rev-vdW-DF2": [-1.73, 0.43, 7.9, 8.6, 9.1], "r²SCAN+rVV10": [-2.05, 0.4, 8.3, 8.9, 9.4], "optB88-vdW": [-1.76, 0.39, 8.4, 9.0, 9.4], "RPBE": [-1.34, 0.75, 4.6, 5.9, 6.8], "bonds_at_the_saddle": "N–O 1.65 Å", "log10_prefactor": 12.4}, {"step": "CCHCHC* + O* → CCHCHCO*", "times": "2", "rev-vdW-DF2": [-0.78, 1.65, -3.8, -0.8, 1.4], "r²SCAN+rVV10": [-0.42, 2.03, -7.9, -4.1, -1.5], "optB88-vdW": [-1.03, 1.51, -2.3, 0.4, 2.4], "RPBE": [-1.4, 1.39, -1.1, 1.5, 3.3], "bonds_at_the_saddle": "C–O 1.97 Å", "log10_prefactor": 13.7}, {"step": "CCHCHCO* → CHCHC* + CO*", "times": "2", "rev-vdW-DF2": [-0.48, 0.82, 4.9, 6.4, 7.4], "r²SCAN+rVV10": [-0.74, 0.72, 6.0, 7.2, 8.1], "optB88-vdW": [-0.28, 0.94, 3.6, 5.3, 6.4], "RPBE": [-0.19, 1.04, 2.6, 4.4, 5.7], "bonds_at_the_saddle": "C–C 2.10 Å", "log10_prefactor": 13.6}, {"step": "CHCHC* + O* → CCHCHO*", "times": "2", "rev-vdW-DF2": [-0.84, 1.17, 0.9, 3.1, 4.6], "r²SCAN+rVV10": [-0.65, 1.36, -1.1, 1.4, 3.1], "optB88-vdW": [-0.93, 1.13, 1.3, 3.4, 4.8], "RPBE": [-1.1, 1.12, 1.4, 3.5, 4.9], "bonds_at_the_saddle": "C–O 2.51 Å", "log10_prefactor": 13.3}, {"step": "CCHCHO* → CCHCO* + H*", "times": "2", "rev-vdW-DF2": [-0.35, 0.56, 8.8, 9.7, 10.3], "r²SCAN+rVV10": [-0.41, 0.59, 8.6, 9.4, 10.1], "optB88-vdW": [-0.26, 8.0, 9.0, 9.7], "RPBE": [-0.38, 0.51, 9.4, 10.2, 10.7], "bonds_at_the_saddle": "C–H 1.50 Å", "log10_prefactor": 14.6}, {"step": "CCHCO* → CHC* + CO*", "times": "2", "rev-vdW-DF2": [0.0, 0.87, 5.2, 6.7, 7.8], "r²SCAN+rVV10": [-0.14, 0.86, 5.3, 6.8, 7.9], "optB88-vdW": [0.07, 0.85, 5.3, 6.9, 7.9], "RPBE": [0.09, 0.89, 5.0, 6.6, 7.7], "bonds_at_the_saddle": "C–C 2.21 Å", "log10_prefactor": 14.4}, {"step": "CHC* → CH* + C*", "times": "2", "rev-vdW-DF2": [-0.85, 0.67, 5.3, 6.5, 7.4], "r²SCAN+rVV10": [-1.0, 0.57, 6.3, 7.4, 8.1], "optB88-vdW": [-0.84, 4.4, 5.8, 6.7], "RPBE": [-0.84, 0.81, 3.9, 5.3, 6.4], "bonds_at_the_saddle": "C–C 1.52 Å", "log10_prefactor": 12.4}, {"step": "N2* → N2(g)", "times": "18", "rev-vdW-DF2": [0.31, 0.31, 12.4, 12.8, 13.1], "r²SCAN+rVV10": [0.45, 0.45, 10.9, 11.6, 12.1], "optB88-vdW": [0.28, 0.28, 12.8, 13.1, 13.1], "RPBE": [-0.15, 0.0, 13.0, 13.1, 13.1], "log10_prefactor": 15.6}, {"step": "CH* → C* + H*", "times": "2", "values": "as above"}, {"step": "CO* + O* → CO2*", "times": "9", "rev-vdW-DF2": [-0.09, 1.02, 2.1, 4.0, 5.4], "r²SCAN+rVV10": [0.17, 1.14, 0.8, 3.0, 4.5], "optB88-vdW": [-0.21, 0.98, 2.5, 4.4, 5.7], "RPBE": [-0.72, 0.95, 2.9, 4.7, 6.0], "bonds_at_the_saddle": "O–C 1.96 Å", "log10_prefactor": 13.0}, {"step": "CO2* → CO2(g)", "times": "9", "rev-vdW-DF2": [0.17, 0.17, 12.3, 12.5, 12.6], "r²SCAN+rVV10": [0.26, 0.26, 11.4, 11.7, 11.9], "optB88-vdW": [0.23, 0.23, 11.7, 12.0, 12.2], "RPBE": [-0.1, 0.0, 13.0, 13.1, 13.1], "log10_prefactor": 14.0}, {"step": "H* + O* → OH*", "times": "5", "rev-vdW-DF2": [0.03, 1.01, 2.4, 4.3, 5.7], "r²SCAN+rVV10": [0.15, 1.2, 0.3, 2.6, 4.2], "optB88-vdW": [-0.04, 0.97, 2.8, 4.7, 6.0], "RPBE": [-0.11, 0.94, 3.2, 5.0, 6.2], "bonds_at_the_saddle": "O–H 1.64 Å", "log10_prefactor": 13.2}, {"step": "OH* + C* → COH*", "times": "5", "rev-vdW-DF2": [-1.29, 0.71, 5.7, 7.0, 7.9], "r²SCAN+rVV10": [-1.1, 0.84, 4.3, 5.8, 6.9], "optB88-vdW": [-1.31, 0.71, 5.7, 7.0, 8.0], "RPBE": [-1.55, 0.61, 6.8, 7.9, 8.7], "bonds_at_the_saddle": "C–O 2.21 Å", "log10_prefactor": 13.3}, {"step": "COH* → CO* + H*", "times": "5", "rev-vdW-DF2": [-0.48, 0.95, 4.2, 5.7, 6.8], "r²SCAN+rVV10": [-0.52, 1.0, 3.7, 5.3, 6.4], "optB88-vdW": [-0.47, 0.98, 3.9, 5.5, 6.6], "RPBE": [-0.48, 1.01, 3.6, 5.2, 6.4], "bonds_at_the_saddle": "O–H 1.31 Å", "log10_prefactor": 14.1}, {"step": "2 H* → H2*, with no saddle by assumption", "times": "5/2", "values": "as above"}, {"step": "H2* → H2(g)", "times": "5/2", "values": "as above"}]}]}, "competing_reactions": {"fastest_steps_of_each_reactant_and_ligand": {"Pt(MeCp)(CH3)3*": [{"step": "Pt(MeCp)(CH3)3* → Pt(CH3)3* + (MeCp)*", "values": "as above"}, {"step": "Pt(MeCp)(CH3)3* + H* → Pt(CH3)3* + MeCpH*", "note": "Its top isn't a converged saddle, but is held where a learned potential's was.", "rev-vdW-DF2": [-2.1, 5.7, 7.1, 8.0], "r²SCAN+rVV10": [-2.27, 0.72, 6.2, 7.4, 8.3], "optB88-vdW": [-2.15, 0.8, 5.3, 6.7, 7.7], "RPBE": [-1.64, 1.05, 2.6, 4.5, 5.8], "log10_prefactor": 13.8}, {"step": "Pt(MeCp)(CH3)3* → Pt(cyclo[C(CH2)CHCHCHCH])(CH3)3* + H*", "rev-vdW-DF2": [-1.36, 0.82, 5.7, 7.0, 8.0], "r²SCAN+rVV10": [-1.67, 0.84, 5.5, 6.9, 7.9], "optB88-vdW": [-1.22, 0.84, 5.5, 6.9, 7.8], "RPBE": [-0.23, 0.97, 4.1, 5.7, 6.9], "bonds_at_the_saddle": "C–H 1.68 Å", "log10_prefactor": 14.3}, {"step": "Pt(MeCp)(CH3)3* → Pt(MeCp)(CH3)3(g)", "rev-vdW-DF2": [1.46, 1.46, 3.3, 6.0, 7.8], "r²SCAN+rVV10": [1.87, 1.87, -0.9, 2.5, 4.8], "optB88-vdW": [1.49, 1.49, 3.1, 5.8, 7.6], "RPBE": [-0.25, 0.0, 13.0, 13.1, 13.1], "log10_prefactor": 18.9}], "N2O*": [{"step": "N2O* → N2O(g)", "rev-vdW-DF2": [0.2, 0.2, 13.0, 13.1, 13.1], "r²SCAN+rVV10": [0.32, 0.32, 11.8, 12.3, 12.6], "optB88-vdW": [0.22, 0.22, 13.0, 13.1, 13.1], "RPBE": [-0.28, 0.0, 13.0, 13.1, 13.1], "log10_prefactor": 14.9}, {"step": "N2O* → NO* + N*", "rev-vdW-DF2": [-1.04, 0.32, 8.6, 9.1, 9.4], "r²SCAN+rVV10": [-1.32, 0.27, 9.1, 9.5, 9.8], "optB88-vdW": [-0.93, 0.34, 8.3, 8.8, 9.2], "RPBE": [-0.47, 0.62, 5.4, 6.4, 7.2], "bonds_at_the_saddle": "N–N 1.92 Å", "log10_prefactor": 11.9}, {"step": "N2O* → N2* + O*", "values": "as above"}], "CH3*": [{"step": "CH3* → CH2* + H*", "values": "as above"}, {"step": "CH3* + O* → CH2* + OH*", "rev-vdW-DF2": [0.12, 1.46, -2.0, 0.5, 2.2], "r²SCAN+rVV10": [0.13, 1.6, -3.4, -0.7, 1.2], "optB88-vdW": [0.19, 1.54, -2.8, -0.2, 1.6], "RPBE": [0.17, 1.55, -2.8, -0.2, 1.6], "bonds_at_the_saddle": "C–H 1.36 Å, H–O 1.22 Å", "log10_prefactor": 13.3}, {"step": "CH3* → CH3(g)", "rev-vdW-DF2": [2.28, 2.28, -7.2, -3.2, -0.5], "r²SCAN+rVV10": [2.24, 2.24, -6.8, -2.9, -0.2], "optB88-vdW": [2.25, 2.25, -6.9, -3.0, -0.3], "RPBE": [1.75, 1.75, -1.6, 1.4, 3.5], "log10_prefactor": 16.8}], "(MeCp)*": [{"step": "(MeCp)* → cyclo[C(CH2)CHCHCHCH]* + H*", "values": "as above"}, {"step": "(MeCp)* + O* → cyclo[C(CH2)CHCHCHCH]* + OH*", "rev-vdW-DF2": [-0.3, 0.87, 4.9, 6.3, 7.2], "r²SCAN+rVV10": [-0.32, 0.95, 4.0, 5.5, 6.6], "optB88-vdW": [-0.28, 0.87, 4.9, 6.2, 7.2], "RPBE": [-0.22, 0.89, 4.6, 6.0, 7.0], "bonds_at_the_saddle": "C–H 1.40 Å, H–O 1.18 Å", "log10_prefactor": 13.9}]}, "the_precursor_alone": {"about": "One dose and purge of the precursor on the clean face at 400 °C, in rev-vdW-DF2's simulation.", "gases_given_off_less_taken_up_per_nm2": {"H2(g)": 12, "Pt(MeCp)(CH3)3(g)": -2.4, "CH4(g)": 0.35, "cyclo[C(CH2)CHCHCHCH](g)": 0.07}, "left_on_each_nm2": {"CCHCHCHC*": 3.4, "CCHCHC*": 1.1}, "one_of_its_routes": "Pt(MeCp)(CH3)3(g) → Pt(s) + CCHCHCHC* + CCHCHC* + 11/2 H2(g)", "steps": [{"step": "Pt(MeCp)(CH3)3(g) → Pt(MeCp)(CH3)3*", "values": "as above"}, {"step": "Pt(MeCp)(CH3)3* → Pt(CH3)3* + (MeCp)*", "values": "as above"}, {"step": "(MeCp)* → cyclo[C(CH2)CHCHCHCH]* + H*", "values": "as above"}, {"step": "cyclo[C(CH2)CHCHCHCH]* → cyclo[C(CH2)CCHCHCH]* + H*", "values": "as above"}, {"step": "cyclo[C(CH2)CCHCHCH]* → cyclo[C(CH)CCHCHCH]* + H*", "values": "as above"}, {"step": "cyclo[C(CH)CCHCHCH]* → CHCCHCHCHC*", "values": "as above"}, {"step": "CHCCHCHCHC* → CCHCHCHC* + CH*", "values": "as above"}, {"step": "Pt(CH3)3* → Pt(CH3)2* + CH3*", "values": "as above"}, {"step": "Pt(CH3)2* → Pt(CH3)* + CH3*", "values": "as above"}, {"step": "Pt(CH3)* → Pt* + CH3*", "values": "as above"}, {"step": "CH3* → CH2* + H*", "times": "3", "values": "as above"}, {"step": "CH2* → CH* + H*", "times": "3", "values": "as above"}, {"step": "CH* → C* + H*", "times": "3", "values": "as above"}, {"step": "CH* + C* → CHC*", "rev-vdW-DF2": [0.85, 1.52, -3.2, -0.4, 1.6], "r²SCAN+rVV10": [1.0, 1.57, -3.8, -0.9, 1.2], "optB88-vdW": [0.84, 1.59, -4.0, -1.1, 1.0], "RPBE": [0.84, 1.65, -4.6, -1.5, 0.6], "bonds_at_the_saddle": "C–C 1.52 Å", "log10_prefactor": 13.0}, {"step": "CHC* + H* → C2H2*", "rev-vdW-DF2": [-0.66, 5.6, 6.9, 7.7], "r²SCAN+rVV10": [-0.5, 0.74, 4.6, 6.0, 7.0], "optB88-vdW": [-0.78, 0.61, 5.9, 7.1, 8.0], "RPBE": [-0.79, 0.6, 6.1, 7.2, 8.0], "bonds_at_the_saddle": "C–H 1.58 Å", "log10_prefactor": 12.5}, {"step": "C2H2* + C* → CHCHC*", "values": "as above"}, {"step": "CHCHC* + C* → CCHCHC*", "values": "as above"}, {"step": "2 H* → H2*, with no saddle by assumption", "times": "11/2", "values": "as above"}, {"step": "H2* → H2(g)", "times": "11/2", "values": "as above"}, {"step": "Pt* → Pt(s)", "values": "as above"}]}, "by_thermodynamics": {"about": "Each reactant's most favourable overall reaction by itself or with the film, whatever its rate, among the calculated solids and this network's gases, by rev-vdW-DF2's free energy at 300 °C.", "Pt(MeCp)(CH3)3": {"reaction": "Pt(MeCp)(CH3)3(g) → Pt(s) + 5 C(s) + 4 CH4(g)", "electronic energy, and free energy at 200, 300 and 400 °C with each gas at 1 bar, in eV": {"rev-vdW-DF2": [-4.86, -6.52, -6.84, -7.13], "r²SCAN+rVV10": [-4.99, -6.66, -6.97, -7.27], "optB88-vdW": [-4.93, -6.59, -6.9, -7.2], "RPBE": [-4.33, -6.0, -6.31, -6.61]}, "agreement": "The functionals agree on the sign at 300 °C, where they differ by up to 0.66 eV, or 10% of its mean size."}, "N2O": {"reaction": "3/4 Pt(s) + N2O(g) → 1/4 Pt3O4(s) + N2(g)", "electronic energy, and free energy at 200, 300 and 400 °C with each gas at 1 bar, in eV": {"rev-vdW-DF2": [-1.22, -1.18, -1.16, -1.15], "r²SCAN+rVV10": [-1.43, -1.39, -1.37, -1.36], "optB88-vdW": [-1.43, -1.39, -1.37, -1.36], "RPBE": [-0.91, -0.86, -0.85, -0.83]}, "agreement": "The functionals agree on the sign at 300 °C, where they differ by up to 0.52 eV, or 44% of its mean size."}}, "decomposition_in_the_gas": {"method": "Single points in Gaussian bases in our DFT code, on PBE0-D3(BJ) structures, for the single steps that a search with the learned potential OrbMol-v2 found likeliest. Saddles have transition-state theory's rates, and bonds that break without one a ceiling, from rejoining at every collision. The rates are for 10 Pa of the vapour in 100 Pa of N2, and are forward ones alone, so less is lost where the products rejoin. Surfaces, chains and routes of several steps aren't counted, and can be far faster. Against 5 measured rates of silanes' and aluminium alkyls' eliminations at high pressure, the rates were off by a mean factor of 18.1 in ωB97M-V, 19.8 in PBE0-D3(BJ) and 86.0 in r²SCAN-D4. As free-energy barriers, in ωB97M-V, 8 differences between them of over 0.2 eV (0.68 on average) were 29% off, and 100% had the right sign. So ωB97M-V missed our pass mark (tenfold, with differences under 50% off and 85% right in sign). No transition metal's rate was checked, nor the slowing at low pressure. These rates aren't in the simulation.", "Pt(MeCp)(CH3)3": {"fastest_at_400_°C": "Pt(MeCp)(CH3)3 → Pt(MeCp)(CH3)2 + CH3", "doubts": ["The total lacks Pt(MeCp)(CH3)3 → Pt(MeCp)(CH2)(CH3) + CH4, which has no rate but may be faster."], "log10 of a ceiling on the calculated channels' forward rate per second at 200, 300 and 400 °C": {"ωB97M-V": [-5.0, -0.8, 2.1], "PBE0-D3(BJ)": [-4.4, -0.4, 2.5], "r²SCAN-D4": [-3.2, 0.7, 3.4], "ωB97M(2)": [-6.5, -2.1, 1.0], "CCSD(T)": [-6.0, -1.7, 1.4]}}, "N2O": {"fastest_at_400_°C": "N2O → N2 + O", "doubts": ["Some of these results are doubtful; see the notes after them."], "log10 of a ceiling on the calculated channels' forward rate per second at 200, 300 and 400 °C": {"ωB97M-V": [-8.2, -5.2, -3.2], "PBE0-D3(BJ)": [-12.3, -8.5, -5.9], "r²SCAN-D4": [-14.2, -10.2, -7.3], "ωB97M(2)": [-8.5, -5.5, -3.4], "CCSD(T)": [-7.4, -4.6, -2.6]}, "notes_on_the_results": {"doubts": ["The fastest channel, N2O → N2 + O, needs a change of spin, so its real rate may be lower by many powers of ten."]}}}}, "simulated_growth": {"about": "Simulated every 25 °C. Growth is the metal's atoms a nm² in the last cycle, and counts from 0.15. It's unlimited, as in chemical vapour deposition, if it's over 30 or if a dose of the precursor by itself still deposits over a quarter as much after 200 to 1,900 s of it, on the shared steps, which lack any traps or routes that this cycle's add. That deposit may then still be changing, by tenfold or more. What one reactant deposits otherwise is named at about that share, and etching is a net loss of the metal. Such rates assume an endless supply of gas. Self-limited growth needn't be saturated, since the cycle may clear the residues that stop a reactant by itself. A window is where growth is self-limited, the metal's share of the deposit is within 9 at.% of the film's, the precursor doesn't go on depositing with its residues, and no foreign solid is named. One is named only if it's favoured at the end of every dose (in unlimited growth, of the precursor's), among the elements and the incomplete set of compounds, nearly all binary, that were calculated. The face also has to hold over one atom a nm² of each of its foreign elements, even if only in whole ligands, so a solid may be favoured within a window too. Of several, the one that gains most for each of its atoms is named, though another may be more stable. All four functionals put every checked deposition from a halide, a carbonyl or RuO4 too far uphill, by about half of its enthalpy's mean size, so a lack of growth, or etching, may be false even where they agree.", "doubt": "The precursor's carbon has no sink in the model's main runs, so any that stays shuts the face, and limits the growth by assumption. A lack of deposition by the precursor alone, or a window's upper end, is therefore no sign that it's stable. In the other limit, if its carbon can also become graphite with no barrier, which may be too easy, the precursor alone first goes on depositing at 425 °C in rev-vdW-DF2. Only bare C atoms and chains become graphite, so any other fragments can jam the face, and delay that by over 100 K. Whether rev-vdW-DF2 has a window rests on which adsorbates are assumed to crowd each other.", "rev-vdW-DF2": {"outcomes": {"50 to 275 °C": "no growth of Pt, with solid C favoured", "300 to 375 °C": "self-limited growth, with solid C favoured", "400 to 650 °C": "self-limited growth"}, "°C": [100, 150, 200, 250, 300, 350, 400], "Pt in a cycle": [0, 0.0056, 0.0076, 0.043, 0.26, 1.3, 2.5], "Pt from the precursor alone, with no sink for its carbon": [0, 0.0052, 0, 0, 0, 0, 0], "Pt from the precursor alone, if its residues can form solids, and its carbon graphite, with no barrier": [0.006, 0.0087, 0, 0, 0, 0, 0.029], "still_changing_in_the_last_cycle": "150 °C", "earlier_cycles_that_did_grow_where_the_last_doesn't,_if_ten_or_more": {"275 °C": 11}, "C left in broken ligands by its first dose": [10, 10, 12, 17, 20, 20, 21], "at_275_°C_where_the_cycles_give_no_growth": {"left_on_each_nm2": {"CCHCHCHC*": 3.9, "N*": 1.9, "O*": 0.42, "CCHCHC*": 0.41}, "most_limiting_step": "N2O* → N2* + O*, in the dose and purge of N2O. Its barrier on the bare face is 0.43 eV. Made ten times faster both ways, it raises the growth a few cycles later from 0.1 to 0.42, the most of 55 tried that pile up no residue. Over the last 20 of 200 more cycles the mean growth is 0.53 with that haste, and 0.1 without."}}, "r²SCAN+rVV10": {"outcomes": {"50 to 300 °C": "no growth of Pt, with solid C favoured", "325 to 400 °C": "self-limited growth, with solid C favoured", "425 to 650 °C": "self-limited growth"}, "°C": [100, 150, 200, 250, 300, 350, 400], "Pt in a cycle": [0, 0.0086, 0, 0.0072, 0.096, 0.48, 2.1], "Pt from the precursor alone, with no sink for its carbon": [0, 0, 0, 0, 0, 0, 0], "Pt from the precursor alone, if its residues can form solids, and its carbon graphite, with no barrier": [0.011, 0.0058, 0, 0, 0, 0, 0], "C left in broken ligands by its first dose": [11, 11, 13, 16, 20, 20, 20], "at_300_°C_where_the_cycles_give_no_growth": {"left_on_each_nm2": {"O*": 3.5, "CCHCHCHC*": 2.2, "CCHCHC*": 2.1, "N*": 0.85}, "most_limiting_step": "N2O* → N2* + O*, in the dose and purge of N2O. Its barrier on the bare face is 0.40 eV. Made ten times faster both ways, it raises the growth a few cycles later from 0.096 to 0.23, the most of 48 tried that pile up no residue. Over the last 20 of 200 more cycles the mean growth is 0.25 with that haste, and 0.096 without."}}, "optB88-vdW": {"outcomes": {"50 to 225 °C": "no growth of Pt, with solid C favoured", "250 to 350 °C": "self-limited growth, with solid C favoured", "375 to 650 °C": "self-limited growth"}, "°C": [100, 150, 200, 250, 300, 350, 400], "Pt in a cycle": [0, 0.006, 0.017, 0.2, 1.6, 3.2, 3.4], "Pt from the precursor alone, with no sink for its carbon": [0.0076, 0.014, 0, 0, 0, 0, 0], "Pt from the precursor alone, if its residues can form solids, and its carbon graphite, with no barrier": [0.0076, 0.015, 0.0089, 0.044, 0.026, 0.029, 1.4], "still_changing_in_the_last_cycle": "150 °C", "C left in broken ligands by its first dose": [10, 11, 13, 14, 20, 21, 22], "at_225_°C_where_the_cycles_give_no_growth": {"left_on_each_nm2": {"CCHCHCHC*": 4.3, "O*": 2.2, "N*": 0.86, "C*": 0.054}, "most_limiting_step": "CCHCHCHC* + O* → CCHCHCHCO*, in the dose and purge of N2O. Its barrier on the bare face is 1.63 eV. Made ten times faster both ways, it raises the growth a few cycles later from 0.069 to 0.2, the most of 50 tried that pile up no residue. Over the last 20 of 200 more cycles the mean growth is 0.15 with that haste, and 0.062 without."}}, "RPBE": {"outcomes": {"50 to 650 °C": "no growth of Pt"}, "°C": [100, 150, 200, 250, 300, 350, 400], "Pt in a cycle": [0, 0, 0, 0, 0, 0, 0], "Pt from the precursor alone, with no sink for its carbon": [0, 0, 0, 0, 0, 0, 0], "Pt from the precursor alone, if its residues can form solids, and its carbon graphite, with no barrier": [0, 0, 0, 0, 0, 0, 0], "C left in broken ligands by its first dose": [0, 0, 0, 0, 0, 0, 0], "at_400_°C_where_the_cycles_give_no_growth": {"left_on_each_nm2": {"N*": 0.18}}}, "rev-vdW-DF2, if every adsorbate crowds every other": {"50 to 350 °C": "no growth of Pt, with solid C favoured", "375 to 425 °C": "self-limited growth, with solid C favoured", "450 to 525 °C": "no growth of Pt, with solid C favoured", "550 to 625 °C": "self-limited growth, with solid C favoured", "650 °C": "self-limited growth"}}, "one_simulated_cycle": {"about": "Cycle 4 of rev-vdW-DF2's simulation at 400 °C, on each nm². Only the largest amounts are given.", "doses": [{"dose": "Pt(MeCp)(CH3)3", "gases_given_off_less_taken_up": {"H2(g)": 12, "Pt(MeCp)(CH3)3(g)": -2.5, "HCN(g)": 0.84, "H2O(g)": 0.79, "CH4(g)": 0.32, "CO2(g)": 0.15, "CO(g)": 0.12}, "left_after_its_purge": {"CCHCHCHC*": 3.3, "CCHCHC*": 1.1, "N*": 1.0}}, {"dose": "N2O", "gases_given_off_less_taken_up": {"N2O(g)": -40, "N2(g)": 34, "CO2(g)": 14, "NO(g)": 5.9, "HCN(g)": 4.9, "H2O(g)": 2.8, "CO(g)": 2.2}, "left_after_its_purge": {"N*": 1.7, "O*": 1.2, "CN*": 0.23}}]}, "simulated_window_up_to_400_°C": {"rev-vdW-DF2": "400 °C", "r²SCAN+rVV10": "none", "optB88-vdW": "375 to 400 °C", "RPBE": "none", "agreement": "The functionals disagree on whether there is one.", "rev-vdW-DF2, if every adsorbate crowds every other": "none", "rev-vdW-DF2, if the steps whose tops weren't found have no barrier": "400 °C", "what the precursor's own deposition leaves of each window if its carbon can also become graphite with no barrier": {"rev-vdW-DF2": "400 °C", "optB88-vdW": "375 °C"}, "caveat": "Within rev-vdW-DF2's window, a long dose of the precursor by itself favours solid C. It might go on decomposing on that solid, which the model can't show, so a real window may end far lower.", "solids_within_a_cycle": "At 400 °C rev-vdW-DF2 favours solid C after Pt(MeCp)(CH3)3, by 0.92 eV an atom. The model keeps such atoms on top, for another dose to remove, so a real film may be less pure, or that solid.", "self-limited growth, without the window's other conditions": {"rev-vdW-DF2": "300 to 400 °C", "r²SCAN+rVV10": "325 to 400 °C", "optB88-vdW": "250 to 400 °C", "RPBE": "none"}}}